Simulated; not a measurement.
{"material": "HfNi₂Ga on CdTe(001)", "family": "metallic compounds on III–V and II–VI semiconductors", "design": {"semiconductor": "CdTe", "face": "(001)", "contact": "HfNi2Ga"}, "name": "HfNi₂Ga on CdTe(001)", "semiconductor": "CdTe", "semiconductor_face": "(001)", "contact": "HfNi2Ga", "contact_structure": "relaxed from COD 1523077", "contact_space_group": "Fm-3m", "spin": "none, so any magnetic order is left out", "terminating_element": null, "segregated_element": null, "method": "Periodic cells of alternating semiconductor and contact, each with two interfaces and its own orientation of the contact, which takes the strain. The learned potential PET-MAD chose each cell's endings and arrangement. Our DFT code then relaxed all but the semiconductor's middle in r²SCAN (PAW, 480 eV). A barrier joins r²SCAN's Fermi level to the bulk's HSE06 band edges through the electrostatic potential in that middle, with spin–orbit coupling in the valence edge. It and the interface energy are means of the cell's two interfaces. The interface energy is against the bulk semiconductor and the strained contact, whose strain energy is the learned potential's, at the chemical potentials given, which are in the middle of any range that is left free, and against the pure element for any added atoms. That with no reservoir has each cell at the potentials that favour it least, of those that the two crystals allow. A relaxation has settled once its forces are under 0.12 eV/Å and the next step promises under 0.03 eV, or once they are under 0.35 eV/Å and two steps have gained under 0.03 eV.", "check_against_measurements": {"summary": "This method failed its comparison with measurements on such contacts. Against 47 published barriers of cleanly laid contacts on III–V crystals, nearly all pure metals and two on an antimony-covered face, it was 0.30 eV off (root mean square), and 0.19 eV too low on average. The difference between two contacts on one crystal was 0.22 eV off, which is worse than the 0.17 eV of predicting none, though the difference between two semiconductors under one metal did beat that. These compounds, the ordered alloys and interface energies are unchecked. So these values are this method's, and aren't known to be a real contact's.", "properties": {}}, "notes": ["with one cell, the barrier is that of the arrangement found, and another search could give a different one", "every interface is clean and at 0 K; the search lets the outer 3 to 4 Å of each crystal mix, which for a reactive metal can take up most or all of the contact, as that may be only 11 Å thick", "the search is short and can miss the lowest arrangement, and the barriers have no image lowering or band bending", "the k-mesh is shifted to leave out the zone's centre, so states at a band's very edge aren't sampled; a negative barrier means that the Fermi level lies in the band, and its size is rough", "VASP supplied the band edges' small steps from the k-mesh to the true extrema, and the spin–orbit shift", "the comparison with measurements above has no II–VI crystal; in a separate one, electron barriers on ZnS, ZnTe and CdTe were nearly 0.4 eV too low"], "caution": "Some of these results are doubtful; see the notes after them.", "electron_barrier_eV": 0.48, "hole_barrier_eV": 0.77, "hse06_band_gap_eV": 1.24, "interface_energy_J_per_m2": 0.73, "interface_energy_with_no_reservoir_J_per_m2": 1.39, "values_are": "means over the cells", "cells_without_a_result": 0, "barrier_standard_error_eV": 0.37, "barrier_standard_error_is": "from the difference between a cell's two interfaces", "chemical_potentials_against_the_elements_eV": {"Cd": -0.57, "Te": -0.57, "Hf": -0.74, "Ni": -0.37, "Ga": -0.74}, "cells": [{"contact_face": "(100)", "contact_strains_percent": [-2.6, -2.6], "area_angstrom2": 86.1, "formula": "Cd27Ga25Hf25Ni40Te33", "electron_barrier_eV": 0.48, "hole_barrier_eV": 0.77, "interface_energy_J_per_m2": 0.73, "rough_electron_barriers_at_the_semiconductors_upper_and_lower_faces_from_the_field_in_its_middle_eV": [0.85, 0.11], "k_mesh": [4, 4, 1], "largest_force_eV_per_angstrom": 0.083, "relaxation_settled": true, "thickest_mixed_layer_angstrom": 0.0, "contact_atoms": 90, "contact_atoms_over_3.6_angstrom_from_the_semiconductors": 70, "structure_from_the_learned_potential": {"lattice_angstrom": [[9.278, 0.0, 0.0], [0.0, 9.278, 0.0], [-2.208, 1.734, 39.793]], "species": ["Ga", "Hf", "Ga", "Hf", "Ga", "Hf", "Ga", "Ga", "Hf", "Hf", "Ni", "Ni", "Ni", "Ni", "Ni", "Ni", "Ni", "Ni", "Ni", "Ni", "Ga", "Ga", "Ga", "Ga", "Ga", "Hf", "Hf", "Hf", "Hf", "Hf", "Te", "Te", "Te", "Te", "Te", "Cd", "Cd", "Cd", "Cd", "Te", "Te", "Te", "Te", "Cd", "Cd", "Cd", "Cd", "Te", "Te", "Te", "Te", "Cd", "Cd", "Cd", "Cd", "Te", "Te", "Te", "Te", "Cd", "Cd", "Cd", "Cd", "Te", "Te", "Te", "Te", "Cd", "Cd", "Cd", "Cd", "Te", "Te", "Te", "Te", "Cd", "Cd", "Cd", "Cd", "Te", "Te", "Te", "Te", "Cd", "Cd", "Cd", "Te", "Te", "Te", "Te", "Hf", "Hf", "Hf", "Hf", "Hf", "Ga", "Ga", "Ga", "Ga", "Ga", "Ni", "Ni", "Ni", "Ni", "Ni", "Ni", "Ni", "Ni", "Ni", "Ni", "Hf", "Hf", "Hf", "Ga", "Ga", "Ga", "Ga", "Hf", "Ga", "Hf", "Ni", "Ni", "Ni", "Ni", "Ni", "Ni", "Ni", "Ni", "Ni", "Ni", "Ga", "Ga", "Ga", "Ga", "Ga", "Hf", "Hf", "Hf", "Hf", "Hf", "Ni", "Ni", "Ni", "Ni", "Ni", "Ni", "Ni", "Ni", "Ni", "Ni"], "cartesian_positions_angstrom": [[7.811, 1.04, -17.008], [6.89, 7.542, -17.053], [4.051, 8.528, -16.997], [4.98, 2.032, -17.058], [0.381, 6.64, -16.999], [3.097, 5.732, -17.027], [5.913, 4.776, -16.993], [2.167, 2.946, -16.974], [1.292, 0.125, -17.006], [8.707, 3.861, -16.986], [4.967, 6.688, -15.61], [6.901, 2.778, -15.479], [3.088, 1.173, -15.462], [5.954, 0.142, -15.451], [8.735, 8.455, -15.42], [1.289, 4.842, -15.362], [3.941, 3.857, -15.354], [0.293, 1.95, -15.302], [2.16, 7.531, -15.248], [7.923, 5.802, -15.299], [6.792, 7.562, -14.142], [4.978, 2.001, -14.136], [1.248, 0.154, -14.079], [8.739, 3.843, -14.083], [3.221, 5.75, -14.055], [5.978, 4.714, -13.919], [4.037, 8.615, -13.779], [2.204, 2.912, -13.666], [7.674, 1.059, -13.656], [0.364, 6.642, -13.594], [5.054, 6.606, -11.974], [7.449, 3.415, -11.676], [2.359, 0.659, -11.61], [8.094, 8.268, -11.61], [1.872, 4.914, -11.478], [5.219, 1.389, -11.423], [9.146, 4.493, -9.548], [0.421, 9.168, -9.483], [4.096, 5.051, -9.462], [4.694, 2.434, -8.585], [4.556, 7.46, -8.209], [0.051, 2.197, -7.981], [-0.009, 6.82, -7.983], [6.813, 2.317, -6.561], [6.759, 6.954, -6.54], [2.544, 2.307, -6.564], [2.439, 6.945, -6.479], [6.959, 4.639, -4.92], [6.959, 9.278, -4.92], [2.32, 4.639, -4.92], [2.32, 9.278, -4.92], [0.0, 0.0, -3.28], [0.0, 4.639, -3.28], [4.639, 0.0, -3.28], [4.639, 4.639, -3.28], [0.0, 2.32, -1.64], [0.0, 6.959, -1.64], [4.639, 2.32, -1.64], [4.639, 6.959, -1.64], [2.32, 6.959, 0.0], [2.32, 2.32, 0.0], [6.959, 6.959, 0.0], [6.959, 2.32, 0.0], [2.32, 9.278, 1.64], [2.32, 4.639, 1.64], [6.959, 9.278, 1.64], [6.959, 4.639, 1.64], [4.639, 4.639, 3.28], [4.639, 0.0, 3.28], [9.278, 4.639, 3.28], [9.278, 0.0, 3.28], [4.639, 6.959, 4.92], [4.639, 2.32, 4.92], [9.278, 6.959, 4.92], [9.278, 2.32, 4.92], [6.953, 2.36, 6.588], [6.962, 7.008, 6.584], [2.332, 2.156, 6.555], [2.332, 7.035, 6.538], [7.288, 0.05, 8.175], [2.015, 9.216, 8.253], [6.567, 4.692, 8.23], [2.509, 4.613, 8.268], [4.671, 9.203, 8.833], [9.148, 4.665, 8.957], [3.314, 4.641, 11.02], [4.127, 1.735, 11.164], [9.263, 6.866, 11.167], [9.227, 2.46, 11.174], [5.188, 7.358, 11.18], [7.388, 8.012, 13.127], [1.857, 1.257, 13.12], [9.228, 4.674, 13.213], [5.513, 2.787, 13.458], [3.79, 6.538, 13.499], [4.646, 0.015, 13.49], [0.977, 7.41, 13.577], [8.302, 1.895, 13.593], [6.517, 5.422, 13.702], [2.765, 3.926, 13.668], [2.644, 8.704, 14.645], [6.63, 0.626, 14.669], [9.268, 0.002, 14.703], [0.911, 2.876, 14.988], [3.578, 1.982, 14.978], [1.705, 5.567, 15.034], [7.516, 3.73, 15.053], [8.367, 6.473, 15.036], [5.722, 7.355, 15.042], [4.667, 4.634, 15.104], [4.625, 0.024, 16.389], [0.991, 7.562, 16.479], [8.319, 1.756, 16.48], [1.836, 0.984, 16.504], [5.566, 2.772, 16.529], [3.718, 6.54, 16.536], [7.454, 8.348, 16.54], [2.753, 3.763, 16.653], [9.275, 4.658, 16.59], [6.527, 5.568, 16.704], [3.748, 1.805, 18.037], [9.311, 0.024, 18.146], [5.498, 7.545, 18.05], [1.855, 5.726, 18.07], [7.446, 3.575, 18.049], [8.5, 6.602, 18.051], [4.61, 4.679, 18.123], [0.823, 2.724, 18.04], [6.416, 0.925, 18.087], [2.847, 8.418, 18.113], [4.642, 0.026, 19.695], [0.951, 7.473, 19.68], [6.509, 5.574, 19.657], [2.77, 3.751, 19.671], [8.335, 1.863, 19.666], [9.277, 4.655, 19.617], [5.548, 2.81, 19.656], [1.884, 1.001, 19.674], [7.409, 8.344, 19.645], [3.726, 6.524, 19.694], [0.891, 2.84, 21.258], [6.528, 0.955, 21.215], [2.761, 8.397, 21.256], [8.334, 6.472, 21.215], [4.681, 4.669, 21.267], [5.607, 7.396, 21.255], [1.795, 5.613, 21.227], [7.441, 3.742, 21.245], [3.733, 1.894, 21.286], [9.271, 0.05, 21.172]]}, "structure_relaxed_in_r2scan": {"lattice_angstrom": [[9.278, 0.0, 0.0], [0.0, 9.278, 0.0], [-2.207, 1.723, 39.842]], "species": ["Ga", "Hf", "Ga", "Hf", "Ga", "Hf", "Ga", "Ga", "Hf", "Hf", "Ni", "Ni", "Ni", "Ni", "Ni", "Ni", "Ni", "Ni", "Ni", "Ni", "Ga", "Ga", "Ga", "Ga", "Ga", "Hf", "Hf", "Hf", "Hf", "Hf", "Te", "Te", "Te", "Te", "Te", "Cd", "Cd", "Cd", "Cd", "Te", "Te", "Te", "Te", "Cd", "Cd", "Cd", "Cd", "Te", "Te", "Te", "Te", "Cd", "Cd", "Cd", "Cd", "Te", "Te", "Te", "Te", "Cd", "Cd", "Cd", "Cd", "Te", "Te", "Te", "Te", "Cd", "Cd", "Cd", "Cd", "Te", "Te", "Te", "Te", "Cd", "Cd", "Cd", "Cd", "Te", "Te", "Te", "Te", "Cd", "Cd", "Cd", "Te", "Te", "Te", "Te", "Hf", "Hf", "Hf", "Hf", "Hf", "Ga", "Ga", "Ga", "Ga", "Ga", "Ni", "Ni", "Ni", "Ni", "Ni", "Ni", "Ni", "Ni", "Ni", "Ni", "Hf", "Hf", "Hf", "Ga", "Ga", "Ga", "Ga", "Hf", "Ga", "Hf", "Ni", "Ni", "Ni", "Ni", "Ni", "Ni", "Ni", "Ni", "Ni", "Ni", "Ga", "Ga", "Ga", "Ga", "Ga", "Hf", "Hf", "Hf", "Hf", "Hf", "Ni", "Ni", "Ni", "Ni", "Ni", "Ni", "Ni", "Ni", "Ni", "Ni"], "cartesian_positions_angstrom": [[7.821, 1.065, -17.06], [6.926, 7.564, -17.062], [4.049, 8.562, -16.997], [4.991, 2.056, -17.03], [0.384, 6.648, -17.016], [3.09, 5.693, -17.043], [5.936, 4.781, -17.001], [2.168, 2.957, -17.006], [1.275, 0.187, -16.998], [8.722, 3.848, -16.963], [4.969, 6.706, -15.684], [6.965, 2.697, -15.429], [3.064, 1.236, -15.432], [6.015, 0.167, -15.483], [8.747, 8.458, -15.414], [1.273, 4.881, -15.361], [3.869, 3.843, -15.34], [0.278, 1.955, -15.27], [2.18, 7.552, -15.337], [7.966, 5.829, -15.304], [6.776, 7.542, -14.173], [4.997, 2.018, -14.131], [1.262, 0.144, -14.074], [8.735, 3.864, -14.066], [3.244, 5.79, -14.106], [5.973, 4.723, -13.99], [4.068, 8.62, -13.848], [2.171, 2.939, -13.652], [7.686, 1.032, -13.623], [0.396, 6.663, -13.592], [5.016, 6.587, -12.029], [7.4, 3.48, -11.684], [2.337, 0.693, -11.634], [8.04, 8.167, -11.592], [1.884, 4.932, -11.452], [5.312, 1.206, -11.444], [9.122, 4.521, -9.56], [0.414, 9.18, -9.535], [4.112, 4.968, -9.456], [4.683, 2.358, -8.564], [4.576, 7.396, -8.236], [0.03, 2.204, -8.007], [-0.014, 6.85, -7.988], [6.806, 2.32, -6.574], [6.765, 6.954, -6.542], [2.514, 2.31, -6.578], [2.44, 6.947, -6.498], [6.959, 4.639, -4.92], [6.959, 9.278, -4.92], [2.32, 4.639, -4.92], [2.32, 9.278, -4.92], [0.0, 0.0, -3.28], [0.0, 4.639, -3.28], [4.639, 0.0, -3.28], [4.639, 4.639, -3.28], [0.0, 2.32, -1.64], [0.0, 6.959, -1.64], [4.639, 2.32, -1.64], [4.639, 6.959, -1.64], [2.32, 6.959, 0.0], [2.32, 2.32, 0.0], [6.959, 6.959, 0.0], [6.959, 2.32, 0.0], [2.32, 9.278, 1.64], [2.32, 4.639, 1.64], [6.959, 9.278, 1.64], [6.959, 4.639, 1.64], [4.639, 4.639, 3.28], [4.639, 0.0, 3.28], [9.278, 4.639, 3.28], [9.278, 0.0, 3.28], [4.639, 6.959, 4.92], [4.639, 2.32, 4.92], [9.278, 6.959, 4.92], [9.278, 2.32, 4.92], [6.957, 2.358, 6.6], [6.961, 6.997, 6.602], [2.327, 2.15, 6.561], [2.325, 7.038, 6.547], [7.293, 0.042, 8.181], [2.015, 9.222, 8.258], [6.564, 4.68, 8.236], [2.484, 4.607, 8.256], [4.673, 9.214, 8.846], [9.132, 4.676, 9.043], [3.171, 4.65, 11.04], [4.181, 1.783, 11.189], [9.396, 6.949, 11.168], [9.18, 2.42, 11.18], [5.183, 7.338, 11.193], [7.433, 7.977, 13.135], [1.846, 1.243, 13.123], [9.237, 4.687, 13.181], [5.569, 2.755, 13.494], [3.746, 6.525, 13.484], [4.661, -0.004, 13.496], [0.999, 7.441, 13.636], [8.304, 1.876, 13.626], [6.503, 5.416, 13.674], [2.772, 3.9, 13.679], [2.692, 8.72, 14.692], [6.641, 0.559, 14.663], [9.307, 0.028, 14.777], [0.895, 2.843, 14.992], [3.595, 1.969, 14.97], [1.687, 5.553, 15.028], [7.571, 3.746, 15.056], [8.415, 6.452, 15.031], [5.691, 7.362, 15.043], [4.652, 4.664, 15.098], [4.654, 0.059, 16.413], [1.001, 7.535, 16.504], [8.298, 1.779, 16.5], [1.836, 0.981, 16.511], [5.56, 2.8, 16.552], [3.727, 6.558, 16.539], [7.466, 8.35, 16.543], [2.738, 3.756, 16.632], [9.287, 4.65, 16.638], [6.554, 5.581, 16.676], [3.71, 1.828, 18.094], [9.334, 0.025, 18.117], [5.522, 7.563, 18.076], [1.882, 5.72, 18.114], [7.446, 3.59, 18.109], [8.508, 6.614, 18.084], [4.604, 4.684, 18.122], [0.84, 2.692, 18.071], [6.418, 0.93, 18.126], [2.857, 8.442, 18.097], [4.65, 0.031, 19.742], [0.953, 7.483, 19.722], [6.509, 5.588, 19.635], [2.78, 3.74, 19.678], [8.354, 1.862, 19.696], [9.29, 4.659, 19.628], [5.558, 2.803, 19.686], [1.87, 0.959, 19.721], [7.439, 8.372, 19.664], [3.726, 6.565, 19.7], [0.916, 2.843, 21.291], [6.56, 0.959, 21.25], [2.773, 8.389, 21.346], [8.309, 6.47, 21.233], [4.676, 4.7, 21.274], [5.636, 7.368, 21.259], [1.85, 5.589, 21.197], [7.44, 3.763, 21.209], [3.715, 1.896, 21.304], [9.263, 0.064, 21.279]]}}], "notes_on_the_results": {"notes": ["in cell 1 the two interfaces together are rich in the semiconductor's anions, as the search could choose among a face's endings and add atoms; a real contact with fewer to draw on could have another barrier", "at electron barriers under 0.12 eV the Fermi level is inside r²SCAN's own conduction band, whose electrons may hold the barrier up", "the search could add or remove atoms at the chemical potentials given, as if from a reservoir, and the interface energy includes what that gained; had the two crystals been their only source, with pure elements left over, the same cells would give 1.39 J/m², or less if those elements reacted in turn", "the calculated gap is 0.2 to 0.4 eV narrower than the measured one"]}, "run_times": ["structure search with the learned potential PET-MAD (150 atoms): 646 s on 16 vCPUs (AMD EPYC).", "r²SCAN relaxation in our DFT code (150 atoms): 833 s on 16 vCPUs (Intel Xeon).", "r²SCAN single point in our DFT code (150 atoms): 1,675 s on 60 vCPUs (Intel Xeon)."]}